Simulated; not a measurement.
{"formula": "YbUPo4", "space_group": "Imm2", "property": "orbital make-up of the electronic states", "method": {"name": "r²SCAN+rVV10, with Löwdin's projections of the states", "program": "our DFT code", "known_error": "In our tests on 61 crystals, our DFT code and VASP agreed within 0.05 eV on a centre and 1 point on a share nine times in ten, but another choice of orbitals often changes a share by 10 to 60% of itself, and typically moves a centre by 0.1 eV, or by 0.3 for an early metal's d and 0.7 for a metal's p."}, "notes": ["Our DFT code projects the states on free atoms' orbitals, made orthogonal by Löwdin's method, and our own script averages over energy, so counts and shares are approximate.", "A shell's centre is the mean energy of the middle 80% of its filled states, over all its element's atoms, and its marks are the means around their 10% and 90% points. Its count includes its share of the bonds, so a formally empty shell has one too.", "Energies are from the Fermi level, and states are counted down to −12 eV, or −17 for Yb 5d, U 6d and Po 6p. A shell may have gaps between its marks, so its centre is a mean and needn't be a level. Weight in a distant band can pull a mark far out, and the centre too.", "In reality the 5f states of U are much changed by spin–orbit coupling and by correlation, which are left out, so their figures are only a rough guide.", "Densities of states are of both spins, and are converged to about 5%, except beside narrow peaks and in dips. Those at the Fermi level are averaged over about 0.1 eV, so beside a steep edge they take in its tail.", "The rest of the states lies in shells that aren't named, such as most elements' outer s, or in no orbital, as between the atoms. Most metals' empty p shells aren't projected on, so their neighbours' counts and shares take in part of that weight.", "The d shells of Yb and U are wide enough to take in part of the neighbours' states, so their weight in the filled states and at the Fermi level can be too high.", "These states are calculated without spin–orbit coupling, which would split Po 6p and Yb 4f.", "The remaining notes are on the crystal's structure and ground state.", "Nearly all the compounds of Po from which the hull is built are copies of like elements' compounds, so a missing competing phase is likelier than usual.", "r²SCAN binds trivalent Yb too weakly, by about 0.6 eV for each Yb atom beyond its usual error, and divalent YbCl₂ by 0.4, in our tests against measurement. It also puts Yb's filled 4f levels too high, which narrows the gap of a compound of divalent Yb or closes it.", "A partly filled 5f shell has several states in r²SCAN, and a calculation can end in one that is up to 0.1 eV per atom above the lowest, with another gap and another ranking of the magnetic orders. In our tests, r²SCAN's volumes for metals with moments on uranium ran from 4% too small to 7% too large.", "Spin–orbit coupling, which is left out, splits the 5f bands of uranium, and DFT can miss strong correlation in them, so the real states at the Fermi level may be quite different.", "r²SCAN+rVV10 can give a metal moments that are too large, or that the real one lacks, and can choose the wrong order."], "caution": "The crystal's structure or ground state is in some doubt; see the notes after the results.", "values": {"filled_shells": {"Yb 5d": {"electrons_per_atom": 1.8, "centre_eV": -3.9, "lower_mark_eV": -12.7, "upper_mark_eV": -0.6}, "Yb 4f": {"electrons_per_atom": 13.6, "centre_eV": -0.78, "lower_mark_eV": -1.2, "upper_mark_eV": -0.4}, "U 6d": {"electrons_per_atom": 2.5, "centre_eV": -2.81, "lower_mark_eV": -10.3, "upper_mark_eV": -0.8}, "U 5f": {"electrons_per_atom": 2.9, "centre_eV": -0.74, "lower_mark_eV": -1.7, "upper_mark_eV": -0.3}, "Po 6p": {"electrons_per_atom": 4.2, "centre_eV": -2.26, "lower_mark_eV": -4.2, "upper_mark_eV": -0.6}}, "states_at_the_fermi_level_per_eV_per_atom": 0.91, "mean_states_per_eV_per_atom_in_ranges_from_the_fermi_level": {"−1.5 to 0 eV": 2.5, "−0.3 to 0 eV": 0.87, "0 to 0.3 eV": 0.43, "0 to 1.5 eV": 0.68}, "shares_at_the_fermi_level_percent": {"Yb 4f": 67, "Po 6p": 20, "U 5f": 9, "Yb 5d": 2, "U 6d": 1, "the rest": 1}, "states_at_the_fermi_level_per_eV_per_atom_of_its_element": {"Yb 5d": 0.11, "Yb 4f": 3.67, "U 6d": 0.077, "U 5f": 0.48, "Po 6p": 0.27}}, "structure": {"cell": {"a": 4.324, "b": 6.333, "c": 14.592}, "sites": [["Yb", "2a", 0, 0, 0], ["U", "2a", 0, 0, 0.2814], ["Po", "2b", 0, 0.5, 0.3446], ["Po", "2b", 0, 0.5, 0.9397], ["Po", "4d", 0, 0.2539, 0.6468]], "relaxed_in": "r²SCAN+rVV10", "starting_structure": "a guess, made by putting other elements into another crystal's structure, with its cell estimated from like compounds, by learned potentials and a fit to DFT's volumes"}, "ground_state": {"method": "r²SCAN+rVV10", "program": "our DFT code", "energy_above_hull_meV_per_atom": 39, "magnetic_order": "antiferromagnetic", "kind_of_order_is_decided_in_this_method": false}, "notes_on_the_results": {"notes": ["Within 1.5 eV of the Fermi level the density of states, per eV and atom and averaged over about 0.1 eV, is highest (6.17) at −0.85 eV. It stays above half of that from −1.03 to −0.73 eV. Within 1.5 eV of the Fermi level it is lowest (0.26) at +0.20 eV.", "The remaining notes are on the crystal's structure and ground state.", "Two compounds that might be among its lowest competing phases, U₁₁Po₂₀ (structure by analogy, space group P4, with 31 atoms in its primitive cell) and U₃Po₅ (structure by analogy, space group Pnma, with 32 atoms in its primitive cell), went uncalculated, so the energy above the hull may be too low.", "The ground state's moments on uranium are the spins alone, without the orbital moments that spin–orbit coupling brings. The real moments on uranium, and their order, may be quite different, and in many such metals they vanish.", "The magnetic order is undecided, since the lowest states are too close to rank with confidence."]}, "run_times": {"this_property": ["Our DFT code, r²SCAN+rVV10 single point with density of states (12 atoms, 180 k-points, 900-point k-mesh for the density of states, spin-polarised): 7.8 min on 16 vCPUs (AMD EPYC)."]}}